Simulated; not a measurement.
{"formula": "HoNiGe3", "space_group": "Cmmm", "property": "optical response and colour of a metal", "method": {"name": "r²SCAN", "program": "our DFT code", "known_error": "In our tests on 21 metals, its reflectance near 633 nm missed the measured one by 4 percentage points in the median, but by 19 to 28 in copper, TiN and AuAl₂, and in an earlier test by 38 in VN."}, "notes": ["The spectrum is that of independent particles, without local fields or spin–orbit coupling. The free electrons' damping isn't calculated, but taken as 0.1 eV. The transitions between bands are smeared by 0.1 eV, and their lifetimes, which would smooth peaks and dips, are left out.", "A reflectance is a flat surface's at normal incidence, and the colour is that of its mirror reflection in daylight. They and ε are means over polarisations. The film is free-standing and has that mean ε, and the sunlight is AM1.5G. The sphere is far smaller than the wavelength, and a value for a range is a mean over photon energy.", "The 4f electrons of Ho are held in the core, so every transition from or to them is missing.", "The lowest plasmon is taken as the first energy at which ε₁ rises through zero with an ε₂ under 2, or under 5 if that zero is sharp. The strongest peak of energy loss can lie far higher. Over 8 eV ε₁ often grazes zero, so the plasmon can be many eV wide, and another zero could have counted. Its energy hasn't been tested against measurement.", "The remaining notes are on the crystal's structure and ground state.", "Ho is calculated as trivalent, with its 4f electrons held in the core, so their moment and levels are left out. Its PAW file is pslibrary's, regenerated with an added f projector that was set by agreement with VASP."], "structure": {"cell": {"a": 4.059, "b": 21.426, "c": 4.055}, "sites": [["Ho", "4i", 0, 0.1684, 0], ["Ni", "4j", 0, 0.3894, 0.5], ["Ge", "4i", 0, 0.4427, 0], ["Ge", "4j", 0, 0.0575, 0.5], ["Ge", "4j", 0, 0.2834, 0.5]], "relaxed_in": "r²SCAN", "starting_structure": "a calculated one from the Materials Project"}, "values": {"unscreened_plasma_energy_of_free_electrons_eV": 4.22, "least_unscreened_plasma_energy_over_polarisations_eV": 2.55, "polarisation_of_plasmon_and_onset": "along a", "lowest_plasmon_eV": 16.7, "interband_onset_eV": null, "reflectance_percent": {"450 nm": 51, "550 nm": 54, "633 nm": 57, "650 nm": 57}, "permittivity_at_633_nm": {"ε1": 1.7, "ε2": 23}, "interband_ε2": {"0.5 eV": 31, "0.75 eV": 27, "1 eV": 21, "1.25 eV": 26, "1.5 eV": 24, "2 eV": 22, "3 eV": 15, "5 eV": 11}, "colour_CIELAB": {"L*": 79, "a*": 0, "b*": 4, "C*": 4}, "sunlight_absorbed_by_an_opaque_piece_percent": 44, "daylight_through_a_10_nm_film_percent": 21, "width_of_hyperbolic_range_eV": 0.0, "absorption_of_a_small_sphere_in_water_um2_per_um3": {"400 to 700 nm": 14, "700 to 1350 nm": 4.3}, "mean_interband_ε2_from_800_to_2500_nm": 26}, "ground_state": {"method": "r²SCAN", "program": "our DFT code", "energy_above_hull_meV_per_atom": 0, "magnetic_order_without_4f_moments": "none"}, "notes_on_the_results": {"notes": ["The free electrons' plasma energy is 4.22 eV (5.0 along a, 2.5 along b and 4.7 along c). The plasmon is given for light polarised along a, where the crystal conducts best. That polarisation's ε₁ first rises through zero at 1.04 eV, but with an ε₂ of 27 that is too damped to count as a plasmon. The lowest zero that is sharp, or has little loss, is the plasmon at 16.70 eV.", "Up to 8 eV, the mean ε₂ of the transitions between bands has a local peak of 26 at 1.3 eV. For light polarised along a, the ε₂ of the transitions between bands is already over 1 at 0.3 eV, the lowest energy that is looked at, so no onset is given. A clear window, in which it stays under 1 just above the plasmon, is looked for only where the plasmon lies under 5 eV.", "At 633 nm, by axis, ε is −4.2 + 21i along a, 14 + 22i along b and −4.8 + 24i along c. Depending on the polarisation, it reflects 59% along a, 51% along b and 60% along c, a contrast of 10 points by the unrounded values.", "The absorption of a small sphere of it in water has no strong, clear peak between 0.5 and 5 eV, but rises to 48 μm² per μm³ by 5 eV. The sphere's plasmon needs ε₁ near −3.5 and a small ε₂.", "From 1.56 eV to 3.10 eV, ε₁ is negative for one polarisation and positive for another, and that is the widest of several such stretches. But to count as hyperbolic it has to be larger in size than ε₂ in both, and no such range is 0.05 eV wide. Within that stretch it comes nearest at 2.44 eV, where ε is −0.44 + 17i along a, 7.7 + 25i along b and −4.5 + 15i along c."]}, "run_times": {"this_property": ["Our DFT code, r²SCAN single point with independent-particle optics (10 atoms, 324 k-points, 73 empty bands): 24 min on 4 vCPUs (AMD EPYC)."]}}